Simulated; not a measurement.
{"formula": "CrSiPO", "space_group": "P4/nmm", "property": "band gap", "method": {"name": "HSE06, without phonons or spin–orbit coupling", "program": "dft", "known_error": "In our tests HSE06 left no gap in two magnets that are measured to have one of about 1 eV or more."}, "notes": ["The calculation keeps the crystal's symmetry, so it could miss a gap that needs orbitals or charges to order, or atoms to pair.", "The remaining notes are on the crystal's structure and ground state.", "r²SCAN can give a metal moments that are too large, or that the real one lacks, and can choose the wrong order."], "caution": "The crystal's structure or ground state is in some doubt; see the notes after the results.", "values": {"band_gap_eV": 0.0}, "structure": {"origin_choice": 2, "cell": {"a": 4.035, "c": 8.007}, "sites": [["Cr", "2c", 0.25, 0.25, 0.5315], ["Si", "2a", 0.75, 0.25, 0], ["P", "2c", 0.25, 0.25, 0.8555], ["O", "2b", 0.75, 0.25, 0.5]], "relaxed_in": "r²SCAN", "starting_structure": "a calculated one from the Open Quantum Materials Database"}, "ground_state": {"method": "r²SCAN", "program": "dft", "energy_above_hull_meV_per_atom": 685, "band_gap_eV": 0.0, "magnetic_order": "antiferromagnetic"}, "notes_on_the_results": {"notes": ["The remaining notes are on the crystal's structure and ground state.", "The crystal's relaxation moved far from the starting structure.", "Another structure of this formula, one from OQMD in space group Pmc2_1, lies 292 meV per atom below the crystal.", "In its magnetic order, a distortion strains the crystal by up to 0.4%, which is averaged out in the structure that is given."]}, "run_times": {"this_property": ["HSE06 single point with band energies, 2 runs (32 atoms, 45 k-points, bands at 10 k-points, spin-polarised): 18 to 19 min each on 32 vCPUs (AMD EPYC).", "PBEsol+U single point, 2 runs (32 atoms, 9 k-points, spin-polarised): 17 to 46 s each on 4 vCPUs.", "PBEsol+U search for the lowest filling of the orbitals (32 atoms, 9 k-points, spin-polarised, light settings): 20 s on 4 vCPUs (Intel Xeon).", "Together these used 20 vCPU-hours."]}}